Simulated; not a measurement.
{"formula": "Lu2Mn12P7", "space_group": "P-6", "property": "magnetic ground state among collinear orders", "method": {"name": "r²SCAN", "program": "dft", "known_error": "On metals of V to Ni other than oxides and halides in our tests, it told rightly whether a magnet has a net moment or is an antiferromagnet in 82 of 96, made strong magnets' net moments 14% too large on average, and gave moments to 13 of 22 that have no magnetic order. Its competing phases and elements may have used any of our builds. Put on one zero, their energies agreed within 0.13 meV per atom in nine of ten, but about one magnetic run in fifty ended in another state."}, "notes": ["The moments are spins alone, and a site's is that within a sphere whose radius is about 0.4 of its atom's shortest bond.", "A label such as Mn1 counts that element's sites, in the structure's order.", "Plain r²SCAN's moments in the antiferromagnetic metals that we tested were about right where the measured ones are large, but 1 to 2 μB too high where those are about 2 μB or less. Plain r²SCAN also gives moments, small or large, to many metals that have no magnetic order.", "r²SCAN's large moments on Mn made several metals' volumes over 5% too large in our tests."], "caution": "Some of these results are doubtful; see the notes after them.", "structure": {"cell": {"a": 9.584, "c": 3.628}, "sites": [["Lu", "1a", 0, 0, 0], ["Lu", "1d", "1/3", "2/3", 0.5], ["Mn", "3j", 0.0992, 0.3822, 0], ["Mn", "3j", 0.3908, 0.2187, 0], ["Mn", "3k", 0.0521, 0.7653, 0.5], ["Mn", "3k", 0.5337, 0.1034, 0.5], ["P", "1e", "2/3", "1/3", 0], ["P", "3j", 0.0859, 0.6206, 0], ["P", "3k", 0.2455, 0.0443, 0.5]], "relaxed_in": "r²SCAN", "starting_structure": "a calculated one from the Materials Project"}, "values": {"magnetic_order": "antiferromagnetic", "kind_of_order_is_decided_in_this_method": true, "net_moment_μB_per_formula_unit": 0.0, "site_moments_μB": {"Mn1": [2.94, -2.94, 2.89, -2.89], "Mn2": [2.76, -2.76], "Mn3": [2.8, -2.8, 2.72, -2.72, 2.69, -2.69], "Mn4": [3.68, -3.68, 3.64, -3.64], "P1": [0.04, -0.04]}, "list_of_orders": [{"order": "spins opposed in none of the Mn2–Mn3 pairs at 2.61 Å, none of the Mn1–Mn3 pairs at 2.62 Å, 2/3 of the Mn1–Mn2 pairs at 2.65 Å and all of the Mn3–Mn4 pairs at 2.76 Å", "energy_meV_per_magnetic_atom": -80}, {"order": "the ground state's order (spins opposed in none of the Mn2–Mn3 pairs at 2.61 Å, 1/3 of the Mn1–Mn3 pairs at 2.62 Å, all of the Mn1–Mn2 pairs at 2.65 Å and all of the Mn3–Mn4 pairs at 2.76 Å)", "energy_meV_per_magnetic_atom": -78}, {"order": "spins opposed in 1/3 of the Mn2–Mn3 pairs at 2.61 Å, none of the Mn1–Mn3 pairs at 2.62 Å, 1/3 of the Mn1–Mn2 pairs at 2.65 Å and 2/3 of the Mn3–Mn4 pairs at 2.76 Å", "energy_meV_per_magnetic_atom": -77}, {"order": "spins opposed in all of the Mn2–Mn3 pairs at 2.61 Å, none of the Mn1–Mn3 pairs at 2.62 Å, all of the Mn1–Mn2 pairs at 2.65 Å and none of the Mn3–Mn4 pairs at 2.76 Å", "energy_meV_per_magnetic_atom": -9.7}, {"order": "parallel spins", "energy_meV_per_magnetic_atom": 0}]}, "ground_state": {"method": "r²SCAN", "program": "dft", "energy_above_hull_meV_per_atom": 3}, "notes_on_the_results": {"notes": ["By their coarse meshes of k-points, the list's energies can be several meV off.", "Spins are opposed in 1/3 of the Mn1–Mn3 pairs at 2.65 Å and in all of the Mn1–Mn2 pairs at 2.68 Å.", "This is the lowest state found from 101 collinear starts. The list's distances and energies, per Mn, are from rougher runs with fewer k-points, on one structure close to the final one. With the two compared states relaxed and with the full k-points, this state lies 62 meV per Mn below parallel spins. The order that is lowest in the list ends 1.3 meV per Mn above this one. The list leaves out further states, from −54 up.", "By our own fit to the orders' energies, the couplings compete. So a non-collinear order, which this search leaves out, may be lower.", "In its magnetic order, a distortion strains the crystal by up to 0.3% and shifts atoms by up to 0.04 Å, which is averaged out in the structure that is given."]}}